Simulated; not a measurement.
{"formula": "Ba3Au2Zn", "space_group": "Pnma", "property": "orbital make-up of the electronic states", "method": {"name": "r²SCAN, with Löwdin's projections of the states", "program": "our DFT code", "known_error": "In our tests on 61 crystals, our DFT code and VASP agreed within 0.05 eV on a centre and 1 point on a share nine times in ten, but another choice of orbitals often changes a share by 10 to 60% of itself, and typically moves a centre by 0.1 eV, or by 0.3 for an early metal's d and 0.7 for a metal's p."}, "notes": ["Our DFT code projects the states on free atoms' orbitals, made orthogonal by Löwdin's method, and our own script averages over energy, so counts and shares are approximate.", "A shell's centre is the mean energy of the middle 80% of its filled states, over all its element's atoms, and its marks are the means around their 10% and 90% points. Its count includes its share of the bonds, so a formally empty shell has one too.", "In our tests against measurement (in arXiv:1505.05245 and arXiv:2007.11150), r²SCAN put the d states of Zn and Cd 1.6 to 3.2 eV too high.", "Energies are from the Fermi level, and states are counted down to −12 eV, or −17 for Ba 5p and Zn 3d. A shell may have gaps between its marks, so its centre is a mean and needn't be a level. Weight in a distant band can pull a mark far out, and the centre too.", "Densities of states are of both spins, and are converged to about 5%, except beside narrow peaks and in dips. Those at the Fermi level are averaged over about 0.1 eV, so beside a steep edge they take in its tail.", "The rest of the states lies in shells that aren't named, such as most elements' outer s, or in no orbital, as between the atoms. Most metals' empty p shells aren't projected on, so their neighbours' counts and shares take in part of that weight.", "The empty d shell of Ba is projected on for the shares, and not for the counts.", "The d shell of Ba is wide enough to take in part of the neighbours' states, so its weight at the Fermi level can be too high.", "These states are calculated without spin–orbit coupling, which would split Au 5d and Ba 5p."], "structure": {"cell": {"a": 13.182, "b": 4.56, "c": 13.851}, "sites": [["Ba", "4c", 0.0576, 0.25, 0.1214], ["Ba", "4c", 0.2071, 0.25, 0.8071], ["Ba", "4c", 0.3727, 0.25, 0.0567], ["Au", "4c", 0.3053, 0.25, 0.4801], ["Au", "4c", 0.4726, 0.25, 0.8142], ["Zn", "4c", 0.1158, 0.25, 0.3627]], "relaxed_in": "r²SCAN", "starting_structure": "a calculated one from the Alexandria database"}, "values": {"filled_shells": {"Ba 5p": {"electrons_per_atom": 6.0, "centre_eV": -14.39, "lower_mark_eV": -14.6, "upper_mark_eV": -14.2}, "Au 5d": {"electrons_per_atom": 9.8, "centre_eV": -4.62, "lower_mark_eV": -4.9, "upper_mark_eV": -4.4}, "Zn 3d": {"electrons_per_atom": 10.0, "centre_eV": -7.55, "lower_mark_eV": -7.7, "upper_mark_eV": -7.4}}, "states_at_the_fermi_level_per_eV_per_atom": 0.67, "mean_states_per_eV_per_atom_in_ranges_from_the_fermi_level": {"−1.5 to 0 eV": 0.44, "−0.3 to 0 eV": 0.71, "0 to 0.3 eV": 0.75, "0 to 1.5 eV": 1.15}, "shares_at_the_fermi_level_percent": {"Ba 5d": 66, "Au 5d": 2, "the rest": 32}, "states_at_the_fermi_level_per_eV_per_atom_of_its_element": {"Ba 5d": 0.88, "Au 5d": 0.041, "Zn 3d": 0.005}}, "ground_state": {"method": "r²SCAN", "program": "our DFT code", "energy_above_hull_meV_per_atom": 16, "magnetic_order": "none"}, "notes_on_the_results": {"notes": ["Within 1.5 eV of the Fermi level the density of states, per eV and atom and averaged over about 0.1 eV, is highest (1.53) at +0.75 eV. Within 1.5 eV of the Fermi level it is lowest (0.12) at the lower end of that range."]}, "run_times": {"this_property": ["Our DFT code, r²SCAN single point with density of states, 2 runs (24 atoms, 72 k-points, 375-point k-mesh for the density of states): 96 s to 1.9 min each on 16 vCPUs (AMD EPYC).", "Of these, the runs added for the analysis of the shells (methods run: r²SCAN) used 30 vCPU-minutes.", "Of these, the runs added for the analysis of the Fermi level (methods run: r²SCAN) used 26 vCPU-minutes.", "A calculation may also rest on runs that weren't added for it."]}}